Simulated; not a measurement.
{"property": "how strain changes a hop's barrier", "host": "bcc Mo", "formula": "Mo", "defect": "Ti on a site of Mo paired with a vacancy of Mo", "symbol": "Ti_Mo–v_Mo", "method": "Plane-wave PAW DFT, in a supercell of 128 sites with 4×4×4 k-points, Methfessel–Paxton smearing of 0.2 eV and the defect's own symmetry, at 0 K and without vibrations, dispersion or spin–orbit coupling. The starts are the lowest form and the highest saddle of the lowest path for long-range travel that a search with elastic bands had found in r²SCAN, without strain and with an older build. That path keeps the vacancy within 4.5 Å of the guest. PBEsol relaxed the atoms to 0.005 eV/Å without strain, and to 0.01 at each strain of the series. The saddle, to twice those forces, came from a minimum-mode search on 2×2×2 k-points that tested its curvature and order once but not its ends, and was mostly followed by relaxations across that mode and our own Newton steps along it. r²SCAN and RPBE each moved the atoms again, without strain. Each method has its own lattice and elastic constants, and its cutoff's middle is 390 eV in PBEsol, 450 eV in r²SCAN and 390 eV in RPBE. Each relaxed cell was searched for lower electronic states of that symmetry. A strained one starts from the unstrained structure and magnetic order, so another form may come lower under strain. Dipoles come from the stress less the perfect supercell's, averaged over the defect's own symmetry.", "known_error": "This kind missed its check against measurements. The main methods missed five measured migration volumes, all small and four of them in metals, by 93% of their mean size on average, and one in its sign. PBEsol came within 15% on average of ten activation volumes of diffusion in Cu, Ag, Au and Al, but those are mostly the vacancy's formation. Five interstitials' anisotropies at rest in bcc metals came within 4% on average, though four were measured only as one range. No compound or saddle's anisotropy was checked. The k-mesh suits the barrier and the migration volume, in which its error mostly cancels, but is coarse for each state's own relaxation volume and dipole. ", "definitions": "Strain and stress are positive in tension. The conventional cell's a lies along x and its b in the plane of x and y, and tensors are listed as xx, yy, zz, yz, xz and xy. The elastic dipole is minus the formation energy's slope in the strain, with the atoms' chemical potentials fixed. The relaxation volume is that energy's slope in the pressure, where 1 Å³ is 6.24 meV/GPa. It's the crystal's change of volume at a fixed number of sites. An atom's listed neighbours are only its nearest, and may leave out bonds that are over about a tenth longer. So these volumes and the series leave out the new site that a vacancy's atom may take elsewhere, which its formation volume and enthalpy would include. The barrier is the saddle's energy over the lowest form's, which needn't lie beside it, and leaves out the defect's formation. The migration dipole is the saddle's less the mean over the lowest form's orientations, and a positive migration volume means that pressure raises the barrier. Under biaxial strain the crystal is a film on the named plane with a free face, and under uniaxial stress a bar along the named direction with free sides, both by linear elasticity. Slopes are for the printed orientation under each equivalent plane or direction. The series takes at each sign the one that lowers the energy most, as if the defect could turn, and does so for the form and the saddle separately, so it gives the easiest copy of this hop, which needn't be enough for long-range travel. The barrier's slopes hold only while a strain splits the lowest form's orientations by less than kT.", "notes": ["Another form lay within 0.15 eV of the lowest, and could fall below it under strain."], "host_crystal": {"space_group": "Im-3m", "a_b_c_Å": {"PBEsol": [3.13, 3.13, 3.13], "r²SCAN": [3.151, 3.151, 3.151], "RPBE": [3.175, 3.175, 3.175]}, "volume_per_atom_Å3": {"PBEsol": 15.33, "r²SCAN": 15.64, "RPBE": 16.0}, "bulk_modulus_GPa": {"PBEsol": 280, "r²SCAN": 272, "RPBE": 249}, "elastic_constants_in_PBEsol_GPa": {"C11": 498, "C12": 171, "C44": 106}}, "lowest_form": {"structure_in_PBEsol": {"point_group_within_0.04_Å": "mm2", "in_words": "One Ti has 8 Mo at 2.72 Å, and lies on a site of Mo, which in the perfect crystal has 8 neighbours at a mean 2.71 Å. A site of Mo, which in the perfect crystal has 8 neighbours at a mean 2.71 Å, is empty, with 8 Mo at 2.68 to 2.69 Å from its middle.", "nearest_atoms_Å": ["Ti -1.56 -1.56 0.00", "Mo 0.02 0.02 -1.55", "Mo 0.02 0.02 1.55", "Mo 3.12 0.01 -1.55", "Mo 3.12 3.12 1.55", "Mo 0.01 3.12 -1.55", "Mo 3.12 3.12 -1.55", "Mo 3.12 0.01 1.55", "Mo 0.01 3.12 1.55", "Mo -3.14 -3.14 -1.57", "Mo -3.14 -3.14 1.57", "Mo -3.14 0.00 -1.57", "Mo 0.00 -3.14 -1.57", "Mo 0.00 -3.14 1.57", "Mo -3.14 0.00 1.57"]}, "Bader_charges_and_volumes_in_PBEsol": "Ti +1.04 e and 10.2 Å³", "elastic_dipole_eV": {"PBEsol": [-10.6, -10.6, -10.6, 0.0, 0.0, 0.2], "r²SCAN": [-9.6, -9.6, -9.6, 0.0, 0.0, 0.2], "RPBE": [-8.7, -8.7, -8.6, 0.0, 0.0, 0.2]}, "relaxation_volume_Å3": {"PBEsol": -6.1, "r²SCAN": -5.6, "RPBE": -5.6}}, "saddle": {"structure_in_PBEsol": {"point_group_within_0.04_Å": "m", "in_words": "One Ti has 7 Mo at 2.68 to 2.76 Å, and lies on a site of Mo, which in the perfect crystal has 8 neighbours at a mean 2.71 Å. A site of Mo, which in the perfect crystal has 8 neighbours at a mean 2.71 Å, is empty, with 1 Mo at 1.63 Å and 7 Mo at 2.64 to 2.74 Å from its middle. The host's other largest moves are Mo by 1.09 Å.", "nearest_atoms_Å": ["Ti -1.55 0.00 1.55", "Mo 0.60 0.94 -0.60", "Mo 3.07 1.54 -3.07", "Mo 3.07 -1.52 0.00", "Mo 0.00 -1.52 -3.07", "Mo -0.02 -1.59 0.02", "Mo -3.12 1.56 0.00", "Mo 0.00 1.56 3.12", "Mo 3.10 -1.56 -3.10", "Mo -3.16 -1.58 0.01", "Mo -0.01 -1.58 3.16", "Mo -3.14 1.56 3.14", "Mo 3.13 1.58 0.03", "Mo -0.03 1.58 -3.13", "Mo -3.15 -1.58 3.15"]}, "Bader_charges_and_volumes_in_PBEsol": "Ti +1.05 e and 10.7 Å³", "elastic_dipole_eV": {"PBEsol": [-9.9, -10.4, -9.9, -2.5, 2.3, 2.5], "r²SCAN": [-8.5, -9.0, -8.5, -2.5, 2.3, 2.5], "RPBE": [-7.6, -8.0, -7.6, -2.3, 2.1, 2.3]}, "relaxation_volume_Å3": {"PBEsol": -5.8, "r²SCAN": -5.1, "RPBE": -5.0}}, "hop": {"largest_moves_between_its_ends": "Mo by (-1.5, 1.6, 1.5) Å", "barrier_eV": {"PBEsol": 1.38, "r²SCAN": 1.48, "RPBE": 1.31}, "migration_dipole_eV": {"PBEsol": [0.7, 0.3, 0.7, -2.5, 2.3, 2.5], "r²SCAN": [1.1, 0.5, 1.1, -2.5, 2.3, 2.5], "RPBE": [1.1, 0.6, 1.1, -2.3, 2.1, 2.3]}, "migration_volume_Å3": {"PBEsol": 0.3, "r²SCAN": 0.5, "RPBE": 0.6}, "slopes_of_the_barrier": {"meV_per_%_of_biaxial_strain": {"(1 1 0), (1 0 1), (0 1 -1)": {"PBEsol": 40, "r²SCAN": 36, "RPBE": 32}, "(1 -1 0), (0 1 1)": {"PBEsol": -55, "r²SCAN": -59, "RPBE": -54}, "(1 0 -1)": {"PBEsol": -47, "r²SCAN": -50, "RPBE": -48}}, "meV_per_%_of_strain_under_uniaxial_stress": {"[1 0 0], [0 0 1]": {"PBEsol": -5, "r²SCAN": -7, "RPBE": -6}, "[0 1 0]": {"PBEsol": 1, "r²SCAN": 0, "RPBE": -1}}}, "classical_rates_with_an_assumed_prefactor_of_1e13_per_s": {"at_400_°C": {"log10_of_hops_per_s": {"PBEsol": 2.7, "r²SCAN": 1.9, "RPBE": 3.2}, "factor_at_1_GPa_of_pressure": {"PBEsol": 0.97, "r²SCAN": 0.95, "RPBE": 0.94}, "range_of_the_methods_in_decades": 1.3}}}, "agreement_of_the_methods": "Each of the defect's volumes and slopes has 3 methods. Of the 6 that aren't close to zero, they agree on every sign, and their range is a median 11% of the largest size.", "series_in_PBEsol": {"hydrostatic_pressure": {"volume_change_%": [-1.5, 0.0, 1.5], "pressure_GPa": [4.34, 0.0, -4.06], "lowest_form": {"mean_distance_from_Ti_to_its_8_nearest_Mo_Å": [2.705, 2.721, 2.736], "mean_distance_from_an_empty_site_of_Mo_to_its_neighbours_Å": [2.67, 2.687, 2.705]}, "saddle": {"mean_distance_from_Ti_to_its_7_nearest_Mo_Å": [2.706, 2.722, 2.737], "mean_distance_from_an_empty_site_of_Mo_to_its_neighbours_Å": [2.543, 2.559, 2.575]}, "barrier_eV": [1.389, 1.382, 1.373]}, "biaxial_strain_on_(1 1 0)_unless_another_is_named": {"strain_%": [-2.0, -1.0, 0.0, 1.0, 2.0], "stress_GPa": [-10.17, -4.84, 0.0, 4.36, 8.28], "volume_change_per_unit_strain": 1.09, "lowest_form": {"plane": ["(1 1 0)", "(1 1 0)", null, "(1 -1 0)", "(1 -1 0)"], "mean_distance_from_Ti_to_its_8_nearest_Mo_Å": [2.698, 2.709, 2.721, 2.732, 2.743], "mean_distance_from_an_empty_site_of_Mo_to_its_neighbours_Å": [2.66, 2.674, 2.687, 2.7, 2.714]}, "saddle": {"plane": ["(1 0 1)", "(1 0 1)", null, "(1 -1 0)", "(1 -1 0)"], "mean_distance_from_Ti_to_its_7_nearest_Mo_Å": [2.706, 2.714, 2.722, 2.731, 2.74], "mean_distance_from_an_empty_site_of_Mo_to_its_neighbours_Å": [2.533, 2.546, 2.559, 2.57, 2.581]}, "barrier_eV": [1.278, 1.337, 1.382, 1.324, 1.257]}, "uniaxial_stress_along_[1 0 0]_unless_another_is_named": {"strain_%": [-1.0, 0.0, 1.0], "stress_GPa": [-4.2, 0.0, 4.0], "volume_change_per_unit_strain": 0.49, "lowest_form": {"mean_distance_from_Ti_to_its_8_nearest_Mo_Å": [2.716, 2.721, 2.725], "mean_distance_from_an_empty_site_of_Mo_to_its_neighbours_Å": [2.682, 2.687, 2.693]}, "saddle": {"direction": ["[0 1 0]", null, "[1 0 0]"], "mean_distance_from_Ti_to_its_7_nearest_Mo_Å": [2.717, 2.722, 2.727], "mean_distance_from_an_empty_site_of_Mo_to_its_neighbours_Å": [2.554, 2.559, 2.564]}, "barrier_eV": [1.373, 1.382, 1.37]}}, "run_times": ["PBEsol relaxation and search for lower states of the perfect supercell, in the DFT code (128 atoms): 115 s on 32 vCPUs (AMD EPYC).", "PBEsol relaxation and search for lower states, in the DFT code (127 atoms): 980 s on 32 vCPUs (AMD EPYC).", "PBEsol relaxations and searches for lower states under strain of the perfect supercell, in the DFT code, 6 runs (128 atoms): 146 to 1,206 s each on 32 vCPUs (AMD EPYC).", "PBEsol relaxations and searches for lower states under strain, in the DFT code, 3 runs (127 atoms): 1,203 to 4,036 s each on 32 vCPUs (AMD EPYC).", "PBEsol saddle search, in the DFT code (127 atoms): 658 s on 32 vCPUs (AMD EPYC).", "PBEsol saddle search and search for lower states, in the DFT code (127 atoms): 1,477 s on 32 vCPUs (AMD EPYC).", "PBEsol saddle searches and searches for lower states under strain, in the DFT code, 3 runs (127 atoms): 2,844 to 4,532 s each on 32 vCPUs (AMD EPYC, Intel Xeon).", "PBEsol saddle searches and searches for lower states under strain, in the DFT code, in which at least one calculation stopped for want of memory, 2 runs (127 atoms): 2,751 to 5,344 s each on 32 vCPUs (AMD EPYC).", "r²SCAN relaxation and search for lower states of the perfect supercell, in the DFT code (128 atoms): 70 s on 32 vCPUs (AMD EPYC).", "r²SCAN relaxation and search for lower states, in the DFT code (127 atoms): 772 s on 32 vCPUs (AMD EPYC).", "r²SCAN saddle search and search for lower states, in the DFT code (127 atoms): 1,456 s on 32 vCPUs (AMD EPYC).", "RPBE relaxation and search for lower states of the perfect supercell, in the DFT code (128 atoms): 49 s on 32 vCPUs (AMD EPYC).", "RPBE relaxation and search for lower states, in the DFT code (127 atoms): 609 s on 32 vCPUs (Intel Xeon).", "RPBE saddle search and search for lower states, in the DFT code (127 atoms): 992 s on 32 vCPUs (AMD EPYC)."]}